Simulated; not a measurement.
{"formula": "Na3Ca2BiO6", "space_group": "Fddd", "property": "large polarons", "method": {"name": "r²SCAN, by Fröhlich's model and Feynman's solution of it, from the band masses, the Born charges and the vibrations at Γ", "program": "dft", "known_error": "In our tests on six simple semiconductors and halides, the electrons' coupling lay within 20% of the value that follows from measurements in five (listed by Devreese, arXiv:cond-mat/0004497) and was half of it in CuCl (whose measured phonon we took from memory), and holes, edges of d or f bands and compounds of Pb, Bi or Po weren't tested."}, "notes": ["Spin–orbit coupling is left out. Where an edge is made of the levels of Bi, other than s levels, it can change that carrier's mass severalfold, and the other values change with the mass.", "Masses are in electron masses, at the polar phonons' energy from each band edge, and α is the Fröhlich coupling. The model leaves out short-range forces, which can trap a carrier whatever its α.", "Here k is in the reciprocal vectors of the cell that is given.", "The remaining notes are on the crystal's structure and ground state.", "The gap in r²SCAN is typically 20 to 30% too narrow, by our tests."], "values": {"electron_frohlich_coupling": 2.11, "electron_polaron_binding_meV": 128, "electron_polaron_mass_m_e": 0.82, "hole_frohlich_coupling": 6.08, "hole_polaron_binding_meV": null, "hole_polaron_mass_m_e": null, "mean_longitudinal_polar_phonon_meV": 59}, "structure": {"origin_choice": 2, "cell": {"a": 6.695, "b": 9.595, "c": 19.934}, "sites": [["Na", "8a", 0.125, 0.125, 0.125], ["Na", "16g", 0.125, 0.125, 0.2881], ["Ca", "16g", 0.125, 0.125, 0.4555], ["Bi", "8b", 0.125, 0.125, 0.625], ["O", "16f", 0.125, 0.4027, 0.125], ["O", "32h", 0.0992, 0.3711, 0.7981]], "relaxed_in": "r²SCAN", "starting_structure": "a measured one from the Crystallography Open Database"}, "ground_state": {"method": "r²SCAN", "program": "dft", "energy_above_hull_meV_per_atom": 0, "magnetic_order": "none"}, "notes_on_the_results": {"notes": ["ε∞ is 3.52 and ε₀ is 10.5, and 1/ε∞ − 1/ε₀, as a mean over directions, is 0.188. The longitudinal polar modes that screen most lie between 43 and 69 meV.", "Electrons, at Γ: the conductivity mass is 0.55, and α uses ⟨√m⟩² = 0.53. Summed over the polar modes, α is 2.11, and with a mean phonon of 59 meV the length √(ħ/2mω) is 11.1 Å. The polaron is bound by 128 meV, and its mass is 0.82.", "Holes, at the zone-boundary point k = (0, 1, 1): the conductivity mass is 4.4, and α uses ⟨√m⟩² = 4.2, over 2 bands. Summed over the polar modes, α is 6.08, and with a mean phonon of 58 meV the length √(ħ/2mω) is 3.9 Å. The polaron is bound by 397 meV, and its mass is 44. With the band's anisotropy, the coupling adds to the polaron's mass, to first order, as α = 7.23 would in a round band. The bands' mixing, which is left out, would make the polaron heavier. By direction and band, the masses run from about 2.1 to 14 or more, so one mass stands for them only roughly. The polaron's binding and mass count as no value, since so strongly coupled a carrier may well trap itself and hop, which a large polaron's model doesn't describe. Many carriers would lie further from the edge than the band was followed, so the conductivity mass and the polaron's mass are rough.", "Each band within 0.12 eV of an edge is calculated out to 0.4 Å⁻¹ from it, and interpolated smoothly between the calculated directions. The conductivity mass is from the carriers' mean squared speed in those bands, by Boltzmann's weights. Their kT is set to two fifths of the phonons' energy, so that a parabolic band's current would be carried at that energy.", "For the coupling and the range of masses, a band is taken as a parabola in each direction, which understates α and the polaron's mass where it flattens further out. Where it doesn't reach the phonons' energy, the parabola is fitted where it comes nearest to that, and is rough. In the coupling, a split-off band counts by its Boltzmann factor at 300 K, or is left out if it's over 0.04 eV away and flat in some direction. A polaron's mass is the conductivity mass times the factor that Feynman's whole solution gives for the ellipsoid that best fits its band."]}, "run_times": {"this_property": ["r²SCAN DFPT Γ-point phonons, permittivity and Born charges with their ground state (24 atoms, 48 k-points, further k-points of its own for the field's response): 5 s on one H100 GPU.", "r²SCAN single point with band energies, 2 runs (24 atoms, 32 k-points, bands at 56 k-points): 7 to 9 s each on 16 vCPUs (AMD EPYC).", "Together these used 4.3 vCPU-minutes and 5 s of an H100."]}}